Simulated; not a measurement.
{"formula": "Ba2Co(PO4)2", "space_group": "P2_1/c", "property": "a calculation that gave no result", "of": {"calculation": "magnetocrystalline anisotropy", "settings": {"functional": "r2SCAN", "self-consistent": false}}, "method": {"name": "magnetocrystalline anisotropy, for the crystal as relaxed in r²SCAN+U (U = 2.3 eV on Co)", "program": "dft"}, "notes": ["The remaining notes are on the crystal's structure and ground state.", "In our tests on oxides, the gap in r²SCAN with a U missed measured ones by 0.5 eV on average, and was about as often too wide as too narrow.", "r²SCAN+U can choose the wrong magnetic order, or give one to a crystal that really has none."], "structure": {"cell": {"a": 5.304, "b": 8.902, "c": 16.972, "beta": 107.28}, "sites": [["Ba", "4e", 0.0254, 0.1559, 0.2697], ["Ba", "4e", 0.1877, 0.7024, 0.9808], ["Co", "4e", 0.4062, 0.0139, 0.1354], ["P", "4e", 0.1861, 0.0918, 0.9229], ["P", "4e", 0.4187, 0.1106, 0.666], ["O", "4e", 0.1028, 0.6373, 0.6242], ["O", "4e", 0.2229, 0.0963, 0.0151], ["O", "4e", 0.2405, 0.5643, 0.391], ["O", "4e", 0.2452, 0.0307, 0.5879], ["O", "4e", 0.2896, 0.6133, 0.8332], ["O", "4e", 0.3122, 0.2275, 0.1688], ["O", "4e", 0.375, 0.202, 0.8987], ["O", "4e", 0.3913, 0.0266, 0.743]], "relaxed_in": "r²SCAN+U (U = 2.3 eV on Co)", "starting_structure": "a measured one from the Crystallography Open Database"}, "ground_state": {"method": "r²SCAN+U", "program": "dft", "energy_above_hull_meV_per_atom": 11, "magnetic_order": "antiferromagnetic"}, "notes_on_the_results": {"notes": ["The anisotropy is not settled, since the spins' response to spin–orbit coupling comes out unstable. An unstable response may be the method's fault, or the calculated collinear order may be no minimum."]}, "run_times": {"this_calculation": ["r²SCAN single point with force-theorem magnetic anisotropy, stopped by an error, 2 runs (104 atoms, 9 k-points, spin-polarised): 8.1 to 8.7 min each on 16 vCPUs (AMD EPYC).", "r²SCAN single point with force-theorem magnetic anisotropy, stopped by an error (104 atoms, 9 k-points, spin-polarised): 12 min on 32 vCPUs (AMD EPYC).", "Together these used 11 vCPU-hours."]}}